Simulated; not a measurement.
{"formula": "Pd4Au3Sn", "space_group": "I4/mmm", "property": "plasma frequency and Fermi velocity", "method": {"name": "r²SCAN", "program": "The DFT code and BoltzTraP2 26.3.1", "known_error": "In our tests on 28 metals, its plasma frequencies missed the measured ones by 13% in the median and were mostly too high, most of all in the magnets Fe and FeSn, at 1.7 and 2.6 times the measured."}, "notes": ["BoltzTraP2 interpolated the bands from 975 irreducible k-points. The sums over the Fermi surface are at 300 K, without spin–orbit coupling. The plasma frequency is Drude's, unscreened. All electrons are taken to have one mean free path λ, which isn't calculated. Correlations that make electrons heavier are left out."], "values": {"plasma_frequency_eV": 5.55, "rms_fermi_velocity_1e5_m_per_s": 7.33, "resistivity_times_mean_free_path_1e-16_ohm_m2": 12.6, "lowest_plasma_frequency_eV": 5.28, "highest_plasma_frequency_eV": 6.06, "resistivity_times_mean_free_path_along_best_axis_1e-16_ohm_m2": 11.4, "resistivity_times_mean_free_path_along_worst_axis_1e-16_ohm_m2": 13.3}, "structure": {"cell": {"a": 4.221, "c": 14.779}, "sites": [["Pd", "8g", 0, 0.5, 0.123], ["Au", "2a", 0, 0, 0], ["Au", "4e", 0, 0, 0.2486], ["Sn", "2b", 0, 0, 0.5]], "relaxed_in": "r²SCAN", "starting_structure": "a calculated one from the Alexandria database"}, "ground_state": {"method": "r²SCAN", "program": "dft", "energy_above_hull_meV_per_atom": 14, "magnetic_order": "none"}, "notes_on_the_results": {"notes": ["The plasma frequency is 5.28 eV in the ab plane and 6.06 along c, with a root mean square of 5.55. On their own k-mesh, these sums have 0.36 states per eV and atom at the Fermi level.", "The resistivity times λ is 13.3 × 10⁻¹⁶ Ω m² in the ab plane and 11.4 along c, with a harmonic mean of 12.6."]}, "run_times": {"this_property": ["r²SCAN single point with band energies, 2 runs (8 atoms, 400 k-points): 15 s (bands at 65 k-points) and 24 s (bands at 161 k-points) on 4 vCPUs (AMD EPYC).", "r²SCAN single point with band energies, 5 runs (8 atoms, 400 k-points): from 15 s (bands at 320 k-points) to 21 s (bands at 975 k-points) on 16 vCPUs (AMD EPYC), summing to 86 s.", "BoltzTraP2, band interpolation and Boltzmann transport, 4 runs (8 atoms, 4 bands): from 9 s (387 irreducible k-points) to 16 s (975 irreducible k-points) on 4 vCPUs (AMD EPYC), summing to 49 s.", "Together these used 29 vCPU-minutes."]}}